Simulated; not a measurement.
{"material": "amorphous Zr₂Al₂O₇", "defect": "Pt in place of Al", "method": "These results are calculated by density functional theory, in the hybrid HSE06 unless a key names another functional. The film is modelled by 6 periodic cells, with no surface, which were chosen from 8 for a low energy and a wide gap. First the learned potential PET-MAD-S 1.6 quenched them from the melt at about 60 K/ps, with springs to keep hot anions from pairing. r²SCAN then aged each by keeping whichever of over 100 local disturbances lowered it, and r²SCAN+rVV10 relaxed it to zero stress. Plain r²SCAN then relaxed its atoms once more. Each site is a random Al atom of a cell. The film only relaxes about the defect, and isn't melted or annealed with it, so an impurity that was there during growth may be bonded otherwise. Our plane-wave PAW DFT code relaxed each charge at fixed volume and spin, first in r²SCAN (500 eV) from distorted starts and from the neighbouring charges' structures, and then in HSE06 (450 eV) from the best of those, at Γ. Spin–orbit coupling and zero-point motion are left out. Charged cells have Kumagai and Oba's correction, and vertical levels that of Gake et al., both in our own code, with the film's dielectric constants from perturbation theory in r²SCAN, at Γ in one to three of its cells.", "known_error": "In our tests, mostly on vacancies, H and main-group guests in oxides and nitrides, a site's thermodynamic level in HSE06 moved by 0.05 eV in VASP at the same structures (root mean square), by 0.2 in a cell four times as large, and by 0.2 with 60% more starts, which moved a mean of six sites by 0.1. Most hardly moved, and a few by 1 eV or more. Those starts moved HSE06's vertical levels by 0.4 eV, and formation energies in both HSE06 and r²SCAN by 0.2, apart from two sites in Si₃N₄. Where we compared them, HSE06's gaps of such cells lay from about 1.5 eV under measured ones (SiO₂ and AlN) to about 1 over (Nb₂O₅), so whether a level near an edge is in a real film's gap isn't settled.", "check_against_measurements": "In HSE06, eleven vertical levels in amorphous oxides were 0.9 eV from measured absorption, photoemission and detrapping energies (root mean square), which misses our bar of 0.6, though an absorption also has the attraction that these leave out. The error in a change was 1.2 eV, against 2.1 for predicting none. HSE06's thermodynamic levels in two silicate glasses failed against redox potentials in melts: under 80% of pairs were in order, and changes were worse than predicting none. A melt compensates each charge and these cells don't, and the errors follow the defect's charge, by about 1 eV for each unit.", "definitions": "A level is the Fermi level at which two relaxed charges are equal in energy, whatever barrier lies between them. A vertical level keeps the atoms of its first charge, and has no attraction between electron and hole. Each method's edges are its own highest filled and lowest empty levels of the same cell with nothing added. They can be tail states, and they and the film's own traps can lie on the miscoordinated atoms that a fast quench leaves. U is the level at which a charge gains an electron less that at which it loses one. It is given only at sites where every carrier is on or beside the defect, and the spin on the Pt changes in both steps with no bond between anions made or broken, so its mean needn't be the difference of the mean levels. A carrier counts as spread if under about half of it lies in a sphere of 15 atoms' volume. So small a cell can't hold a shallow, hydrogen-like state. A state with no unpaired electron is spin-restricted. Each method has its own state of each charge, which is the lowest that it found, except that one with a spread carrier has to be 0.7 eV lower to count, and one with a carrier trapped elsewhere 0.5 eV. Charges that weren't tried can be lower, as the film itself can trap further carriers. A bond is any contact within 0.45 Å of the covalent radii's sum that no third atom bridges at over 80°. Formation energies have the Fermi level at the method's own valence edge, and exchange atoms with fcc Pt and fcc Al. They leave out what the glass itself gained, where undoing the defect shows a gain. If the Pt held all the change, its formal valence would be the charge plus 3. An atom's spin or share is that in its Voronoi cell.", "charges_tried": ["+1", "0", "−1", "−2", "−3"], "site": "5 of 6", "place_angstrom": [7.71, 7.57, 6.02], "bonds_of_the_Al_that_was_there_in_r2scan": "O at 1.80, O at 1.84, O at 1.85, O at 1.92, O at 1.97 Å", "the_host_cells_atoms_by_number_of_bonds_in_r2scan": {"Al": {"4": 6, "5": 8, "6": 6}, "O": {"2": 1, "3": 45, "4": 22, "5": 2}, "Zr": {"5": 1, "6": 5, "7": 12, "8": 2}}, "structure_before_relaxing_made_from_the_r2scan_host": {"lattice_angstrom": [[10.869, -0.009, 0.049], [-0.009, 10.993, -0.006], [0.049, -0.006, 10.431]], "positions_angstrom": {"Al1": [4.54, 2.2, 2.85], "Al2": [7.23, 6.58, 1.4], "Al3": [8.77, 4.85, 7.53], "Al4": [7.01, 7.08, 8.87], "Al5": [2.07, 6.8, 0.19], "Al6": [2.4, 2.73, 5.15], "Al7": [10.61, 6.17, 1.85], "Al8": [3.78, 3.19, 8.09], "Al9": [0.81, 1.35, 6.95], "Al10": [2.2, 9.69, 9.17], "Al11": [6.32, 4.21, 2.94], "Al12": [1.89, 7.08, 7.37], "Al13": [0.9, 4.27, 7.18], "Al14": [6.48, 4.08, 9.86], "Al15": [10.73, 0.27, 9.33], "Al16": [2.63, 1.6, 0.32], "Al17": [9.0, 5.16, 4.29], "Al18": [6.86, 0.26, 3.56], "Al19": [4.09, 6.06, 8.89], "O20": [10.3, 10.08, 3.22], "O21": [1.22, 5.75, 6.29], "O22": [7.69, 0.36, 1.95], "O23": [5.91, 7.18, 5.48], "O24": [10.47, 1.78, 8.33], "O25": [1.42, 1.98, 3.73], "O26": [4.53, 3.98, 2.56], "O27": [4.63, 10.39, 7.67], "O28": [9.18, 8.86, 5.87], "O29": [0.25, 7.78, 7.9], "O30": [10.21, 2.39, 2.43], "O31": [8.55, 1.32, 4.14], "O32": [1.42, 8.1, 5.55], "O33": [4.32, 8.1, 2.23], "O34": [5.29, 10.44, 3.0], "O35": [7.63, 3.9, 8.44], "O36": [5.32, 7.36, 8.68], "O37": [1.88, 6.07, 2.02], "O38": [0.51, 9.73, 10.02], "O39": [10.82, 4.63, 1.04], "O40": [3.54, 6.63, 4.18], "O41": [6.42, 0.64, 5.35], "O42": [9.19, 2.91, 10.43], "O43": [3.74, 6.48, 6.97], "O44": [0.26, 7.19, 0.34], "O45": [8.87, 6.48, 2.0], "O46": [2.47, 8.55, 0.35], "O47": [7.41, 9.53, 4.18], "O48": [6.85, 8.86, 7.02], "O49": [2.08, 10.28, 2.38], "O50": [0.95, 1.31, 10.34], "O51": [6.52, 2.17, 9.91], "O52": [3.2, 10.86, 10.04], "O53": [3.78, 2.18, 9.52], "O54": [10.35, 4.6, 8.26], "O55": [3.42, 3.81, 6.41], "O56": [3.84, 1.22, 1.6], "O57": [3.95, 1.98, 4.45], "O58": [6.32, 2.14, 3.16], "O59": [8.75, 4.31, 5.85], "O60": [2.49, 1.23, 6.31], "O61": [0.74, 2.95, 6.05], "O62": [5.01, 1.94, 7.36], "O63": [8.09, 3.92, 3.42], "O64": [10.67, 5.2, 3.64], "O65": [2.02, 3.2, 0.94], "O66": [2.32, 4.39, 4.16], "O67": [6.96, 5.92, 10.2], "O68": [0.12, 7.64, 2.97], "O69": [9.61, 9.98, 8.11], "O70": [7.2, 0.06, 8.56], "O71": [9.12, 0.4, 10.19], "O72": [4.91, 4.48, 8.81], "O73": [3.83, 6.16, 0.27], "O74": [8.26, 1.65, 6.8], "O75": [1.89, 3.52, 8.45], "O76": [9.44, 9.06, 1.13], "O77": [2.25, 6.23, 8.94], "O78": [1.17, 10.76, 7.96], "O79": [8.04, 6.51, 7.5], "O80": [5.61, 10.26, 0.19], "O81": [6.89, 3.91, 1.23], "O82": [6.0, 4.2, 4.88], "O83": [10.73, 0.31, 5.83], "O84": [6.07, 6.02, 2.65], "O85": [2.76, 8.61, 7.89], "O86": [4.41, 9.47, 5.24], "O87": [7.09, 8.33, 1.95], "O88": [8.47, 6.82, 4.56], "O89": [7.97, 8.31, 9.63], "Zr90": [5.14, 0.71, 9.17], "Zr91": [10.55, 0.92, 3.88], "Zr92": [4.37, 0.57, 5.95], "Zr93": [3.9, 10.02, 1.46], "Zr94": [7.96, 10.5, 6.7], "Zr95": [8.28, 1.89, 8.83], "Zr96": [4.37, 5.26, 5.45], "Zr97": [0.68, 9.19, 1.63], "Zr98": [0.15, 9.37, 6.51], "Zr99": [9.99, 8.29, 9.5], "Zr100": [1.05, 3.66, 2.59], "Zr101": [7.61, 10.09, 0.36], "Zr102": [0.35, 3.29, 9.92], "Zr103": [8.88, 8.44, 3.13], "Zr104": [4.71, 8.46, 6.99], "Zr105": [7.42, 2.65, 5.23], "Zr106": [8.27, 2.4, 1.75], "Zr107": [3.98, 5.94, 2.19], "Zr108": [5.53, 8.5, 3.76], "Zr109": [1.43, 6.46, 4.34], "Pt110": [7.71, 7.57, 6.02]}}, "gap_in_hse06_ev": 4.98, "gap_in_r2scan_ev": 3.8, "levels": [{"charges": "+1/0", "above_valence_edge_in_hse06_ev": 2.17, "below_conduction_edge_in_hse06_ev": 2.81, "above_valence_edge_in_r2scan_ev": 1.42}, {"charges": "0/−1", "above_valence_edge_in_hse06_ev": 1.48, "below_conduction_edge_in_hse06_ev": 3.5, "above_valence_edge_in_r2scan_ev": 0.81}, {"charges": "−1/−2", "above_valence_edge_in_hse06_ev": 3.78, "below_conduction_edge_in_hse06_ev": 1.2, "above_valence_edge_in_r2scan_ev": 2.9}, {"charges": "−2/−3", "above_valence_edge_in_hse06_ev": 2.69, "below_conduction_edge_in_hse06_ev": 2.29, "above_valence_edge_in_r2scan_ev": 1.9}, {"charges": "+1/−1", "above_valence_edge_in_hse06_ev": 1.82, "below_conduction_edge_in_hse06_ev": 3.15, "above_valence_edge_in_r2scan_ev": 1.11}, {"charges": "−1/−3", "above_valence_edge_in_hse06_ev": 3.24, "below_conduction_edge_in_hse06_ev": 1.74, "above_valence_edge_in_r2scan_ev": 2.4}], "vertical_levels": [{"from_charge": "+1", "to_charge": "0", "above_valence_edge_in_hse06_ev": 4.2, "below_conduction_edge_in_hse06_ev": 0.78}, {"from_charge": "0", "to_charge": "+1", "above_valence_edge_in_hse06_ev": 0.11, "below_conduction_edge_in_hse06_ev": 4.87}, {"from_charge": "0", "to_charge": "−1", "above_valence_edge_in_hse06_ev": 3.47, "below_conduction_edge_in_hse06_ev": 1.5}, {"from_charge": "−1", "to_charge": "0", "above_valence_edge_in_hse06_ev": 0.27, "below_conduction_edge_in_hse06_ev": 4.7}, {"from_charge": "−2", "to_charge": "−1", "above_valence_edge_in_hse06_ev": 1.04, "below_conduction_edge_in_hse06_ev": 3.93}, {"from_charge": "−2", "to_charge": "−3", "above_valence_edge_in_hse06_ev": 4.28, "below_conduction_edge_in_hse06_ev": 0.7}, {"from_charge": "−3", "to_charge": "−2", "above_valence_edge_in_hse06_ev": 1.46, "below_conduction_edge_in_hse06_ev": 3.52}], "u_by_charge_in_hse06_ev": {"0": -0.69, "−1": 2.3, "−2": -1.09}, "states_in_hse06": [{"charge": "+1", "unpaired_electrons": 0, "carriers": "on or beside the defect", "lowest_of_the_charges_tried_at_fermi_levels": "below 1.82 eV", "formation_energy_in_r2scan_ev": 6.54, "correction_included_in_hse06_ev": 0.3, "bonds_of_the_added_Pt": "O at 1.96, O at 1.98, O at 1.99, O at 2.00, O at 2.03, O at 2.08 Å", "unpaired_electrons_tried_in_either_method": [0, 2, 4], "starts": {"HSE06": 1, "r²SCAN": 16}, "largest_force_ev_per_angstrom": 0.024, "relaxed_positions_of_atoms_that_moved_over_0.15_angstrom": {"Al18": [6.75, 0.4, 3.51], "O23": [5.79, 7.09, 5.55], "O47": [7.34, 9.02, 4.34], "O48": [6.75, 8.97, 7.09], "O88": [8.64, 6.77, 4.44], "Zr108": [5.38, 8.42, 3.81], "Pt110": [7.68, 7.77, 5.84]}}, {"charge": "0", "unpaired_electrons": 1, "carriers": "on or beside the defect", "formation_energy_in_r2scan_ev": 7.96, "bonds_of_the_added_Pt": "O at 1.98, O at 1.98, O at 2.02, O at 2.05, O at 2.34, O at 2.45 Å", "atoms_with_most_spin": [{"atom": "Pt110", "spin": 0.62}, {"atom": "O47", "spin": 0.15, "from_the_added_atom_angstrom": 2.4, "bonds": "Al at 1.92, Zr at 2.15, Zr at 2.18, Pt at 2.45, Zr at 2.85 Å"}, {"atom": "O79", "spin": 0.15, "from_the_added_atom_angstrom": 2.3, "bonds": "Al at 1.77, Al at 1.77, Pt at 2.34 Å"}], "other_minima": [{"uncorrected_energy_over_this_in_hse06_ev": 0.29, "unpaired_electrons": 1}], "unpaired_electrons_tried_in_either_method": [1, 3], "starts": {"HSE06": 2, "r²SCAN": 11}, "largest_force_ev_per_angstrom": 0.041, "relaxed_positions_of_atoms_that_moved_over_0.15_angstrom": {"O23": [5.76, 7.14, 5.48], "O28": [9.32, 8.97, 5.74], "O48": [6.74, 9.01, 7.06], "O79": [8.18, 6.54, 7.7], "O88": [8.6, 6.79, 4.37], "Pt110": [7.67, 7.8, 5.8]}}, {"charge": "−1", "unpaired_electrons": 0, "carriers": "on or beside the defect", "lowest_of_the_charges_tried_at_fermi_levels": "above 1.82 eV and below 3.24 eV", "formation_energy_in_r2scan_ev": 8.76, "correction_included_in_hse06_ev": -0.09, "bonds_of_the_added_Pt": "O at 1.96, O at 1.99, O at 2.03, O at 2.05 Å", "unpaired_electrons_tried_in_either_method": [0, 2], "starts": {"HSE06": 1, "r²SCAN": 12}, "largest_force_ev_per_angstrom": 0.03, "relaxed_positions_of_atoms_that_moved_over_0.15_angstrom": {"Al3": [8.91, 4.93, 7.71], "Al18": [6.87, 0.46, 3.52], "O22": [7.72, 0.58, 1.9], "O23": [5.67, 7.15, 5.42], "O28": [9.34, 8.82, 5.51], "O31": [8.55, 1.48, 4.12], "O36": [5.41, 7.27, 8.52], "O41": [6.41, 0.79, 5.33], "O42": [9.22, 2.77, 10.46], "O45": [8.91, 6.55, 1.82], "O47": [7.55, 9.88, 4.07], "O48": [6.73, 9.01, 6.96], "O54": [10.49, 4.47, 8.33], "O59": [8.75, 4.44, 5.98], "O67": [6.81, 5.96, 10.32], "O69": [9.47, 9.75, 7.89], "O70": [7.12, 0.17, 8.34], "O71": [9.08, 0.23, 10.01], "O79": [8.6, 6.59, 8.23], "O88": [8.56, 6.75, 4.31], "O89": [7.83, 8.42, 9.74], "Zr99": [9.85, 8.15, 9.38], "Zr101": [7.65, 10.09, 0.5], "Zr106": [8.31, 2.53, 1.83], "Zr107": [4.03, 6.09, 2.16], "Zr108": [5.7, 8.68, 3.79], "Pt110": [7.59, 7.76, 5.68]}}, {"charge": "−2", "unpaired_electrons": 1, "carriers": "on or beside the defect", "formation_energy_in_r2scan_ev": 11.66, "correction_included_in_hse06_ev": -0.07, "bonds_of_the_added_Pt": "O at 1.98, O at 2.00, O at 2.26 Å", "atoms_with_most_spin": [{"atom": "Pt110", "spin": 0.66}, {"atom": "O48", "spin": 0.15, "from_the_added_atom_angstrom": 2.3, "bonds": "Zr at 1.96, Zr at 2.16, Pt at 2.26 Å"}], "unpaired_electrons_tried_in_either_method": [1, 3], "starts": {"HSE06": 1, "r²SCAN": 12}, "largest_force_ev_per_angstrom": 0.025, "relaxed_positions_of_atoms_that_moved_over_0.15_angstrom": {"Al3": [8.93, 4.91, 7.7], "Al13": [1.07, 4.25, 7.23], "Al17": [9.14, 5.16, 4.37], "Al18": [6.85, 0.47, 3.51], "O20": [10.38, 10.23, 3.06], "O22": [7.72, 0.57, 1.91], "O23": [5.39, 7.16, 5.32], "O28": [9.47, 9.35, 5.35], "O31": [8.54, 1.49, 4.1], "O36": [5.42, 7.24, 8.49], "O37": [1.88, 5.97, 1.87], "O38": [0.42, 9.62, 9.92], "O40": [3.31, 6.6, 4.04], "O41": [6.4, 0.81, 5.31], "O42": [9.2, 2.7, 10.46], "O47": [7.45, 9.86, 4.14], "O48": [6.77, 8.84, 6.74], "O54": [10.5, 4.48, 8.33], "O59": [8.75, 4.43, 5.96], "O63": [8.06, 4.04, 3.52], "O67": [6.88, 5.98, 10.35], "O69": [9.48, 9.74, 7.84], "O70": [7.11, 0.14, 8.26], "O71": [9.07, 0.16, 9.99], "O75": [1.91, 3.32, 8.49], "O79": [8.58, 6.57, 8.19], "O83": [10.93, 0.41, 5.8], "O87": [7.14, 8.4, 2.1], "O88": [9.25, 6.89, 4.75], "O89": [7.82, 8.44, 9.69], "Zr94": [7.92, 10.4, 6.42], "Zr96": [4.17, 5.23, 5.34], "Zr99": [9.83, 8.17, 9.3], "Zr101": [7.67, 10.03, 0.56], "Zr103": [9.01, 8.52, 3.37], "Zr106": [8.32, 2.53, 1.85], "Zr107": [4.0, 6.1, 2.12], "Zr108": [5.66, 8.68, 3.78], "Pt110": [7.38, 7.16, 5.35]}}, {"charge": "−3", "unpaired_electrons": 0, "carriers": "on or beside the defect", "lowest_of_the_charges_tried_at_fermi_levels": "above 3.24 eV", "formation_energy_in_r2scan_ev": 13.56, "correction_included_in_hse06_ev": 0.22, "bonds_of_the_added_Pt": "O at 2.01, O at 2.02 Å", "unpaired_electrons_tried_in_either_method": [0, 2], "starts": {"HSE06": 1, "r²SCAN": 14}, "largest_force_ev_per_angstrom": 0.035, "relaxed_positions_of_atoms_that_moved_over_0.15_angstrom": {"Al2": [7.27, 6.64, 1.54], "Al3": [8.93, 4.91, 7.65], "Al13": [1.07, 4.24, 7.25], "Al17": [9.03, 5.3, 4.23], "Al18": [6.84, 0.46, 3.52], "O20": [10.39, 10.21, 3.05], "O22": [7.72, 0.55, 1.92], "O23": [5.5, 7.1, 5.31], "O28": [9.46, 9.41, 5.37], "O31": [8.54, 1.48, 4.1], "O36": [5.45, 7.21, 8.49], "O37": [1.87, 5.93, 1.84], "O38": [0.44, 9.61, 9.93], "O40": [3.27, 6.58, 4.06], "O41": [6.4, 0.82, 5.32], "O42": [9.19, 2.7, 10.45], "O44": [0.16, 7.1, 0.24], "O45": [8.87, 6.4, 2.24], "O47": [7.44, 9.85, 4.15], "O48": [6.72, 8.98, 6.84], "O54": [10.49, 4.46, 8.32], "O59": [8.75, 4.47, 5.91], "O67": [6.94, 5.98, 10.36], "O68": [0.24, 7.64, 2.87], "O69": [9.51, 9.75, 7.88], "O70": [7.11, 0.19, 8.29], "O71": [9.07, 0.16, 10.01], "O74": [8.34, 1.76, 6.72], "O75": [1.92, 3.32, 8.5], "O79": [8.61, 6.57, 8.19], "O83": [10.98, 0.4, 5.79], "O87": [7.16, 8.37, 2.08], "O88": [9.49, 6.95, 4.81], "O89": [7.82, 8.46, 9.66], "Zr94": [7.88, 10.4, 6.44], "Zr96": [4.18, 5.24, 5.34], "Zr99": [9.84, 8.16, 9.32], "Zr101": [7.68, 10.01, 0.58], "Zr103": [9.03, 8.49, 3.44], "Zr105": [7.46, 2.79, 5.28], "Zr107": [3.97, 6.1, 2.13], "Zr108": [5.72, 8.63, 3.8], "Zr109": [1.27, 6.45, 4.39], "Pt110": [7.5, 7.0, 5.17]}}]}